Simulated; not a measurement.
{"formula": "Ba7SeS5", "space_group": "Cmcm", "property": "electric field gradients and quadrupole couplings", "method": {"name": "r²SCAN+rVV10", "program": "dft", "known_error": "In our tests on 74 crystals, none a known magnet or with a U, 83 quadrupole couplings lay typically 10% from the measured ones, but small ones can be far off, and in four salts with nearly degenerate d orbitals Fe's Mössbauer splittings were mostly 1.6 to 3 times too large."}, "notes": ["The gradients are for atoms at rest. Vzz is the tensor's principal value of largest size. A coupling is the size of eQVzz/h, for the isotope's tabulated quadrupole moment Q (Stone, IAEA, INDC(NDS)-0833, 2021). A site's number counts its element's sites in the structure's order.", "The gradients are those of the magnetic state, whose order, uneven filling of the orbitals or slight distortion can give a site a gradient or an asymmetry that the structure's symmetry forbids. Where it makes a site's atoms differ, the largest is given. An NQR line leaves out the hyperfine field of that order, which would split it."], "caution": "Some of these results are doubtful; see the notes after them.", "structure": {"cell": {"a": 4.511, "b": 14.859, "c": 26.689}, "sites": [["Ba", "4c", 0, 0.4589, 0.25], ["Ba", "8f", 0, 0.088, 0.605], ["Ba", "8f", 0, 0.1794, 0.1763], ["Ba", "8f", 0, 0.3627, 0.5351], ["Se", "4c", 0, 0.7932, 0.25], ["S", "4a", 0, 0, 0], ["S", "8f", 0, 0.2736, 0.0741], ["S", "8f", 0, 0.4548, 0.6436]], "relaxed_in": "r²SCAN+rVV10", "starting_structure": "a calculated one from the Alexandria database"}, "values": {"sites": {"Ba1": {"Vzz_1e21_V_per_m2": -3.03, "asymmetry": 0.15, "isotope": "137Ba", "quadrupole_coupling_size_MHz": 17.3, "highest_NQR_line_MHz": 8.68}, "Ba2": {"Vzz_1e21_V_per_m2": 11.6, "asymmetry": 0.07, "isotope": "137Ba", "quadrupole_coupling_size_MHz": 66.2, "highest_NQR_line_MHz": 33.1}, "Ba3": {"Vzz_1e21_V_per_m2": 2.38, "asymmetry": 0.06, "isotope": "137Ba", "quadrupole_coupling_size_MHz": 13.6, "highest_NQR_line_MHz": 6.8}, "Ba4": {"Vzz_1e21_V_per_m2": 0.97, "asymmetry": 0.2, "isotope": "137Ba", "quadrupole_coupling_size_MHz": 5.52, "highest_NQR_line_MHz": 2.78}, "Se": {"Vzz_1e21_V_per_m2": 4.71, "asymmetry": 0.36}, "S1": {"Vzz_1e21_V_per_m2": 0.23, "asymmetry": 0.58, "Vzz_axis": "towards a neighbouring Ba", "isotope": "33S", "quadrupole_coupling_size_MHz": 0.393, "highest_NQR_line_MHz": 0.207}, "S2": {"Vzz_1e21_V_per_m2": 0.47, "asymmetry": 0.9, "Vzz_axis": "at 43° to its shortest bond (to Ba)", "isotope": "33S", "quadrupole_coupling_size_MHz": 0.789, "highest_NQR_line_MHz": 0.445}, "S3": {"Vzz_1e21_V_per_m2": 0.48, "asymmetry": 0.33, "Vzz_axis": "at 50° to its shortest bond (to Ba)", "isotope": "33S", "quadrupole_coupling_size_MHz": 0.803, "highest_NQR_line_MHz": 0.409}}}, "ground_state": {"method": "r²SCAN+rVV10", "program": "dft", "energy_above_hull_meV_per_atom": 50, "magnetic_order": "antiferromagnetic"}, "notes_on_the_results": {"notes": ["By Löwdin's projections, S1's p orbital along the axis of Vzz holds 1.58 electrons, and the two across it 1.60 each on average; S2's p orbital along the axis of Vzz holds 1.60 electrons, and the two across it 1.60 each on average; S3's p orbital along the axis of Vzz holds 1.60 electrons, and the two across it 1.60 each on average. These counts move charge from anions to cations, so they compare only between sites with like neighbours, and to about 0.03 electron. In our tests an imbalance of under 0.2 electron followed the gradient poorly.", "At Ba1, Ba2, Ba3, Ba4 and Se, a coarser mesh of k-points may change the gradient by up to a quarter, or by 0.04 × 10²¹ V/m² where it is small.", "Where the asymmetry is near 1, Vzz's sign and axis say little.", "The remaining notes are on the crystal's structure and ground state.", "Each spin is spread over several atoms or lies between them. The spin density's absolute value adds up to 0.88 μB per formula unit, and the moments within atomic spheres, without their signs, to 0.09. The state that counts as parallel spins has a net moment of 0.95 μB per formula unit. DFT often gives a metal weak moments that the real one lacks, so this one's may not be real."]}, "run_times": {"this_property": ["r²SCAN+rVV10 single point with electric field gradients, 2 runs (52 atoms, spin-polarised): 13 min (30 k-points) and 27 min (60 k-points) on 16 vCPUs (Intel Xeon).", "r²SCAN+rVV10 single point (52 atoms, 48 k-points, spin-polarised): 25 min on 16 vCPUs (Intel Xeon).", "Together these used 17 vCPU-hours."]}}